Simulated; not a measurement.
{"title": "H₂O breaking the Si–Si back bond of (*Si)₃SiH, on Si(111), with one H on each top Si atom", "sort": "cleavage of a back bond", "process": "chemical etching, by neutral molecules or atoms in a vacuum, with no ions, light or solvent", "equation": "(*Si)₃SiH + H₂O(g) → (*Si)₂SiH(OH) + *SiH", "notation": "A star marks an atom that is bound to the rest of the solid, a dot a dangling bond, and (g) one molecule or atom in the gas.", "surface": "Si(111), with one H on each top Si atom.", "molecules": ["H₂O, water"], "series": [{"series": "A molecule breaks one of a surface atom's bonds (the proton's relay: none; the surface: Si(111), with one H on each top Si atom; the site: 1; the bond: to *Si (a back bond); the atom's end groups: H; the atom's bonds to the solid: 3)", "what_changes": "the etchant", "here": "H₂O"}, {"series": "A molecule breaks one of a surface atom's bonds (the etchant: H₂O; the surface: Si(111), with one H on each top Si atom; the site: 1; the bond: to *Si (a back bond); the atom's end groups: H; the atom's bonds to the solid: 3)", "what_changes": "the proton's relay", "here": "none"}, {"series": "A molecule breaks one of a surface atom's bonds (the etchant: H₂O; the proton's relay: none; the surface: Si(111), with one H on each top Si atom; the site: 1; the bond: to *Si (a back bond); the atom's bonds to the solid: 3)", "what_changes": "the atom's end groups", "here": "H"}, {"series": "A molecule breaks one of a surface atom's bonds (the etchant: H₂O; the proton's relay: none; the atom's end groups: H; the atom's bonds to the solid: 3; the kind of bond: one to the solid)", "what_changes": "the surface and its site, and where an atom has unlike bonds the one that breaks", "here": "Si(111), with one H on each top Si atom; site 1; (*Si)₃SiH; bond to *Si (a back bond)"}], "method": {"slab": "The slab was cut from the bulk crystal, with 3 bilayers and an H-capped back. The lowest bilayer and its H are held. For this record DFT relaxed all but the 27 held atoms of the slab's 72 (Si₅₄H₁₈), in a periodic cell of 11.53 by 11.53 Å at 120° (1.15 nm²) that is 25 Å high.", "dft": "Plane-wave PAW DFT, with a cutoff of 540 eV (around which the plane waves fade out), a 2×2 mesh of k-points shifted from Γ by 0.5 and 0.5 of a step, Gaussian smearing of 0.01 eV and a dipole correction. Each gas is one molecule in a box, at the same cutoff. Structures were converged on r²SCAN+rVV10's own forces, to 0.03 eV/Å unless a doubt says otherwise, by our optimiser, in which a learned potential only chooses the next point. Each energy is then a single point with a search for lower electronic states, magnetic ones included. The values in HSE06-D3(BJ), rev-vdW-DF2, RPBE and ωB97M-V are such single points on r²SCAN+rVV10's structures, and not those methods' own minima or saddles. RPBE has no dispersion term, so can put a state that dispersion binds, as it does a large adsorbed molecule, far too high. The values on a finer k-mesh are single points on the same structures.", "search": "Paths were searched with the potential PET-MAD (PET-MAD-S 1.6, learned from r²SCAN without spin), with D3(BJ) added. From 3 choices of reacting atoms it relaxed 105 poses with the bonds half made, tried to climb from 11 of them to saddles, and drove the bonds from 10 other starts, and found 21 paths, repeats included. 2 of the lowest paths were then tried in DFT. The record gives one that runs downhill from the gas if there is one, and otherwise the lowest, preferring those without side reactions. Each saddle has a negative curvature in DFT, and was followed down on both sides. A lower path, or another reaction altogether, may exist. Any barrier between the gas and the path's start wasn't searched for in DFT. Beside those counts, a second search from 29 new starts, with another learned potential, offered DFT one further path. The lowest product was also sought by a second search, from new starts.", "clusters": "A value “on a cluster” is the slab's in ωB97M-V, plus the named method's less ωB97M-V's on H18OSi7, which is cut from each structure around the reacting atoms, with H on its 13 cut bonds. A gas is its own cluster. Those runs are the DFT code's, all-electron and scalar-relativistic, with the functionals in x2c-TZVPPall with added diffuse functions, and with no counterpoise correction. CCSD(T) is on restricted Hartree–Fock orbitals, with a frozen core and frozen natural orbitals, in x2c-TZVPPall, and MP2 adds the step to x2c-QZVPPall with diffuse functions, without extrapolating. Whatever the cluster leaves out, such as most of a molecule's binding by dispersion, stays the hybrid's. As a test of the cut, the change from r²SCAN+rVV10 to ωB97M-V in the barrier differs by 0.00 eV between cluster and slab, or 0% of that value.", "zero_point_terms": "They are harmonic, from the vibrations of 13 atoms at and around the reacting bonds, with all the others held.", "warnings": "The optimiser's points go through the program's interface for dynamics, which can warn of a trajectory's energy whenever the search jumps to an unrelated structure. A real change of electronic state at a given structure shows against its single point, and is then listed as a doubt."}, "known_errors": ["Where 17 saddles from the same search were set against experiments, mostly for small molecules on silicon and metals, r²SCAN+rVV10's energy from the gas was off by 0.38 eV on average (70% of their mean size), and too low in 16. Against seven measured activation energies of eliminations from silanes, halodisilanes and germanes in the gas, r²SCAN+rVV10 with zero-point terms was off by 0.18 eV on average (8%), and missed our mark on the changes between like reactions (0.28 eV off, or about 100% of their mean size). On those molecules ωB97M-V (7%) and CCSD(T) (5%) met our marks. The highest step of one atom's removal didn't predict the measured activation energies of eight whole etches of Si and SiO₂, and missed our mark. Three of those, all by halogens or their atoms, had a stage for which no path to a stable product was found, and the other five were off by 0.8 eV on average (about 80%).", "In a random 44 steps with a whole barrier, a harder search from another seed moved that by a mean 0.04 eV (3%), and lowered no highest saddle by over 0.05 eV, but in two it found only a barrier 0.3 or 0.5 eV (5 or 48%) higher. Of eight with a partial or stray path, it lowered one by 1.05 eV (75% of those barriers' mean). Of 11 with no barrier, it gave a saddle in one. ", "Energies are electronic ones, extrapolated to no smearing, with no zero-point, thermal or entropy terms and no spin–orbit coupling. They hold for this slab and coverage, and the slab's size wasn't varied for this case."], "reacting_bonds": {"mechanism_searched": "The reacting Si atom gains OH, and the Si atom from which it parts gains H.", "site_and_mechanism": "directly", "bonds_to_form": ["Si46–O73", "Si37–H74"], "bonds_to_break": ["O73–H74", "Si46–Si37"]}, "outcome": "One saddle was found on the path.", "values": [{"quantity": "barrier", "definition": "The energy of the saddle less that of the path's start.", "eV": {"r²SCAN+rVV10": 1.76, "CCSD(T) on a cluster": 2.05, "HSE06-D3(BJ)": 1.86, "rev-vdW-DF2": 1.73, "RPBE": 2.0, "ωB97M-V": 1.92, "r²SCAN+rVV10 on a finer k-mesh": 1.76}, "agreement": "The slab's 4 methods with dispersion span 0.19 eV, or 11% of r²SCAN+rVV10's value.", "zero_point_term_to_add_eV": {"r²SCAN+rVV10": -0.08}}, {"quantity": "saddle's energy from the gas", "definition": "The energy of the saddle less that of the reactants apart. It's negative where the saddle lies below the gas's level.", "eV": {"r²SCAN+rVV10": 1.65, "CCSD(T) on a cluster": 1.94, "HSE06-D3(BJ)": 1.75, "rev-vdW-DF2": 1.63, "RPBE": 2.09, "ωB97M-V": 1.81, "r²SCAN+rVV10 on a finer k-mesh": 1.65}, "agreement": "The slab's 4 methods with dispersion agree on the sign, and span 0.18 eV, or 11% of r²SCAN+rVV10's value. RPBE, without dispersion, has the same sign as r²SCAN+rVV10.", "zero_point_term_to_add_eV": {"r²SCAN+rVV10": -0.05}}, {"quantity": "reverse barrier", "definition": "The energy of the saddle less that of the path's end.", "eV": {"r²SCAN+rVV10": 1.56, "CCSD(T) on a cluster": 1.77, "HSE06-D3(BJ)": 1.53, "rev-vdW-DF2": 1.49, "RPBE": 1.45, "ωB97M-V": 1.76, "r²SCAN+rVV10 on a finer k-mesh": 1.56}, "agreement": "The slab's 4 methods with dispersion span 0.27 eV, or 17% of r²SCAN+rVV10's value.", "zero_point_term_to_add_eV": {"r²SCAN+rVV10": -0.07}}, {"quantity": "largest rise", "definition": "Each method's own largest rise from one state to a later one, between the reactants and the products, among the states that it calculated. In r²SCAN+rVV10 it's from the path's start to the saddle.", "eV": {"r²SCAN+rVV10": 1.76, "CCSD(T) on a cluster": 2.05, "HSE06-D3(BJ)": 1.86, "rev-vdW-DF2": 1.73, "RPBE": 2.09, "ωB97M-V": 1.92, "r²SCAN+rVV10 on a finer k-mesh": 1.76}, "agreement": "The slab's 4 methods with dispersion span 0.19 eV, or 11% of r²SCAN+rVV10's value.", "zero_point_term_to_add_eV": {"r²SCAN+rVV10": -0.08}}, {"quantity": "adsorption energy", "definition": "The energy of the path's start less that of the reactants apart. It's negative where the gas binds, before it reacts. Only places near the reacting sites were searched.", "eV": {"r²SCAN+rVV10": -0.11, "CCSD(T) on a cluster": -0.11, "HSE06-D3(BJ)": -0.11, "rev-vdW-DF2": -0.1, "RPBE": 0.09, "ωB97M-V": -0.12, "r²SCAN+rVV10 on a finer k-mesh": -0.11}, "agreement": "The slab's 4 methods with dispersion agree on the sign, and span 0.02 eV, or 18% of r²SCAN+rVV10's value. RPBE, without dispersion, has the opposite sign to r²SCAN+rVV10.", "zero_point_term_to_add_eV": {"r²SCAN+rVV10": 0.03}}, {"quantity": "reaction energy", "definition": "The energy of the path's end less that of the reactants apart. It's negative where the step releases energy. The product is the minimum in which this path ends, and may not be the lowest.", "eV": {"r²SCAN+rVV10": 0.09, "CCSD(T) on a cluster": 0.17, "HSE06-D3(BJ)": 0.23, "rev-vdW-DF2": 0.15, "RPBE": 0.64, "ωB97M-V": 0.05, "r²SCAN+rVV10 on a finer k-mesh": 0.09}, "agreement": "The slab's 4 methods with dispersion agree on the sign, and span 0.18 eV. RPBE, without dispersion, has the same sign as r²SCAN+rVV10.", "zero_point_term_to_add_eV": {"r²SCAN+rVV10": 0.02}}], "rate_constants": {"about": "log₁₀ of rates in s⁻¹ over one saddle at one site, by harmonic transition-state theory. Each takes its method's energies, and r²SCAN+rVV10's quantum vibrations of the atoms that the zero-point terms cover, with those under 50 cm⁻¹ raised to that. The spread is that of the methods with dispersion. It isn't the whole error, since tunnelling, other paths, anharmonic motion and the other atoms' entropy are left out. None is given where a barrier is too low for the theory, or from a molecule that the method binds by under 3kT. They haven't been checked against measurements, and aren't rates of growth or etching.", "tables": [{"of": "From the gas over the saddle. It's for a free site and an ideal gas at 1 Torr, and holds while adsorbed molecules mostly desorb again. None is given where they would mostly fill the site.", "rates": [{"celsius": 25, "log10_per_second": {"r²SCAN+rVV10": -24.4, "CCSD(T) on a cluster": -29.3, "HSE06-D3(BJ)": -26.2, "rev-vdW-DF2": -24.1, "RPBE": -31.9, "ωB97M-V": -27.0}, "spread_in_decades": 5.2}, {"celsius": 250, "log10_per_second": {"r²SCAN+rVV10": -12.9, "CCSD(T) on a cluster": -15.7, "HSE06-D3(BJ)": -13.9, "rev-vdW-DF2": -12.7, "RPBE": -17.1, "ωB97M-V": -14.4}, "spread_in_decades": 3.0}, {"celsius": 600, "log10_per_second": {"r²SCAN+rVV10": -6.6, "CCSD(T) on a cluster": -8.3, "HSE06-D3(BJ)": -7.2, "rev-vdW-DF2": -6.5, "RPBE": -9.1, "ωB97M-V": -7.5}, "spread_in_decades": 1.8}]}, {"of": "From the path's start over the saddle. The molecule can desorb instead, so this doesn't rank gases by how readily they react.", "rates": [{"celsius": 25, "log10_per_second": {"r²SCAN+rVV10": null, "CCSD(T) on a cluster": null, "HSE06-D3(BJ)": null, "rev-vdW-DF2": null, "RPBE": null, "ωB97M-V": -20.3}}]}, {"of": "Backwards from the path's end over the saddle.", "rates": [{"celsius": 25, "log10_per_second": {"r²SCAN+rVV10": -12.5, "CCSD(T) on a cluster": -16.1, "HSE06-D3(BJ)": -11.9, "rev-vdW-DF2": -11.2, "RPBE": -10.6, "ωB97M-V": -15.8}, "spread_in_decades": 4.9}, {"celsius": 250, "log10_per_second": {"r²SCAN+rVV10": -1.5, "CCSD(T) on a cluster": -3.5, "HSE06-D3(BJ)": -1.2, "rev-vdW-DF2": -0.8, "RPBE": -0.4, "ωB97M-V": -3.4}, "spread_in_decades": 2.7}, {"celsius": 600, "log10_per_second": {"r²SCAN+rVV10": 4.3, "CCSD(T) on a cluster": 3.1, "HSE06-D3(BJ)": 4.5, "rev-vdW-DF2": 4.8, "RPBE": 5.0, "ωB97M-V": 3.2}, "spread_in_decades": 1.7}]}]}, "notes": ["A separate search over sites and conformers found no product of this equation alone that lies more than 0.05 eV below this path's.", "HSE06-D3(BJ)'s values are less sure, since the program warned of the saddle (dispersion reference change)."], "states": {"about": "All of these are r²SCAN+rVV10's, unless a key names another method. An atom's number is its place in the cell, and a bonded neighbour is any atom within about 1.3 times the sum of the covalent radii, which at a saddle can be a mere contact. Energies count from the surface before the step, with any arriving gas far away. An imaginary wavenumber is from DFT's curvature along a direction that the optimiser's model gave, so its size is a lower limit. Stiff vibrations are the harmonic ones above 1300 cm⁻¹, of the atoms around the reacting bonds alone. Bader's charges are left out where their basins were doubtful, and on a slab with covalent bonds between like atoms, where their signs can mislead. Löwdin's are on another scale, and are too positive by the electrons that their orbitals miss, as their mean shows. A slab's gap and edges are those of the whole thin slab at its k-points, surface states and underside included, so they aren't the material's own. Those points omit Γ, so they can overstate even the slab's gap, and serve only to compare states. Where a molecule has no bound empty level, its LUMO is a state of its box. The dipole is the whole cell's, and is positive where its positive end is on top.", "in_order": [{"state": "the surface before the step", "is": "a minimum", "lengths_Å": {"Si46–Si37": 2.35}, "stiff_vibrations_per_cm": [2140, 2145, 2150], "bonded_neighbours_Å": {"Si37": "Si46 2.35, Si50 2.35, Si49 2.35, Si31 2.35", "Si46": "H64 1.49, Si45 2.34, Si37 2.35, Si43 2.35"}, "loewdin_charges_e": {"Si37": 0.02, "Si46": 0.15, "mean of all atoms": 0.04}, "gap_eV": {"r²SCAN+rVV10": 1.42, "HSE06-D3(BJ)": 1.85}, "band_edges_from_the_vacuum_eV": {"r²SCAN+rVV10": {"highest_filled": -5.04, "lowest_empty": -3.62}, "HSE06-D3(BJ)": {"highest_filled": -5.27, "lowest_empty": -3.42}}, "dipole_e_Å": 0.0}, {"state": "the arriving gas", "is": "a molecule of H₂O", "lengths_Å": {"O73–H74": 0.96}, "stiff_vibrations_per_cm": [1642, 3811, 3913], "bonded_neighbours_Å": {"O73": "H74 0.96, H75 0.96", "H74": "O73 0.96"}, "loewdin_charges_e": {"O73": -0.73, "H74": 0.43, "mean of all atoms": 0.04}, "homo_lumo_gap_eV": {"r²SCAN+rVV10": 7.22, "HSE06-D3(BJ)": 7.97}}, {"state": "the path's start", "is": "a minimum", "energy_eV": -0.11, "lengths_Å": {"Si46–O73": 3.67, "Si37–H74": 4.33, "O73–H74": 0.96, "Si46–Si37": 2.35}, "stiff_vibrations_per_cm": [1627, 2146, 2149, 2184, 3788, 3893], "bonded_neighbours_Å": {"Si37": "Si50 2.35, Si46 2.35, Si49 2.35, Si31 2.36", "Si46": "H64 1.49, Si43 2.34, Si45 2.35, Si37 2.35", "O73": "H75 0.96, H74 0.96", "H74": "O73 0.96"}, "loewdin_charges_e": {"Si37": 0.02, "Si46": 0.17, "O73": -0.72, "H74": 0.41, "mean of all atoms": 0.04}, "gap_eV": {"r²SCAN+rVV10": 1.42, "HSE06-D3(BJ)": 1.85}, "dipole_e_Å": 0.05}, {"state": "the saddle", "is": "a saddle", "energy_eV": 1.65, "lengths_Å": {"Si46–O73": 1.81, "Si37–H74": 1.83, "O73–H74": 1.15, "Si46–Si37": 3.07}, "angles_deg": {"H74–O73–Si46": 87, "Si37–Si46–O73": 68, "O73–H74–Si37": 160, "Si46–Si37–H74": 42}, "imaginary_wavenumber_per_cm": 776, "stiff_vibrations_per_cm": [1570, 2089, 2107, 2130, 3687], "bonded_neighbours_Å": {"Si37": "H74 1.83, Si50 2.33, Si31 2.33, Si49 2.33", "Si46": "H64 1.50, O73 1.81, Si43 2.32, Si45 2.33", "O73": "H75 0.97, H74 1.15, Si46 1.81", "H74": "O73 1.15, Si37 1.83"}, "loewdin_charges_e": {"Si37": -0.23, "Si46": 0.55, "O73": -0.61, "H74": 0.27, "mean of all atoms": 0.04}, "gap_eV": {"r²SCAN+rVV10": 1.26, "HSE06-D3(BJ)": 1.67}, "dipole_e_Å": 0.22}, {"state": "the path's end", "is": "a minimum", "energy_eV": 0.09, "lengths_Å": {"Si46–O73": 1.67, "Si37–H74": 1.5, "O73–H74": 2.31, "Si46–Si37": 3.31}, "stiff_vibrations_per_cm": [2075, 2108, 2158, 2161, 3843], "bonded_neighbours_Å": {"Si37": "H74 1.50, Si31 2.31, Si49 2.32, Si50 2.32", "Si46": "H64 1.50, O73 1.67, Si43 2.36, Si45 2.36", "O73": "H75 0.96, Si46 1.67", "H74": "Si37 1.50"}, "loewdin_charges_e": {"Si37": 0.19, "Si46": 0.71, "O73": -0.76, "H74": -0.11, "mean of all atoms": 0.04}, "gap_eV": {"r²SCAN+rVV10": 1.48, "HSE06-D3(BJ)": 1.91}, "dipole_e_Å": 0.17}]}, "structures": {"about": "Positions in Å of the reacting groups and the atoms that hold them, with the vacuum along +z. The minima and saddles are r²SCAN+rVV10's. The slab is periodic in its plane, so two bonded atoms may be printed a cell apart.", "the path's start": "Si31 5.77 5.55 11.43; Si37 5.76 5.55 13.79; Si43 1.92 5.55 13.75; Si45 3.84 2.23 13.78; Si46 3.83 4.44 14.55; Si49 7.70 4.45 14.52; Si50 5.77 7.77 14.54; H64 3.78 4.47 16.04; O73 5.76 3.47 17.51; H74 6.71 3.38 17.41; H75 5.46 2.60 17.81", "the saddle": "Si31 5.75 5.53 11.42; Si37 5.71 5.51 13.75; Si43 1.87 5.58 13.80; Si45 3.82 2.16 13.78; Si46 3.26 4.10 14.93; Si49 7.68 4.49 14.47; Si50 5.79 7.73 14.49; H64 2.32 3.55 15.98; O73 4.37 4.69 16.23; H74 5.10 4.97 15.39; H75 4.69 4.01 16.84", "the path's end": "Si31 5.83 5.59 11.32; Si37 5.84 5.59 13.63; Si43 1.85 5.51 13.85; Si45 3.77 2.17 13.85; Si46 3.27 4.11 15.11; Si49 7.64 4.41 14.51; Si50 5.71 7.73 14.52; H64 2.33 3.56 16.15; O73 4.46 4.80 16.06; H74 4.55 4.83 13.75; H75 4.30 4.69 17.00"}, "run_times": ["search for the step's paths with the learned potential PET-MAD and D3(BJ) (75 atoms): 639 s on 16 vCPUs (AMD EPYC).", "starts for a second search with the learned potential PET-MAD and D3(BJ) (75 atoms): 169 s on 8 vCPUs (AMD EPYC).", "searches for saddles and their ends with a learned potential, and not DFT (75 atoms): 14 s on one shared H100.", "single points on a second search's paths with the learned potential PET-MAD and D3(BJ) (75 atoms): 36 s on 4 vCPUs (AMD EPYC).", "r²SCAN+rVV10 relaxation, with the learned potential PET-MAD choosing the steps, 7 runs (72 to 75 atoms): 24 to 62 s each on 16 vCPUs (AMD EPYC).", "r²SCAN+rVV10 single point, with a search for lower electronic states, 11 runs (72 to 75 atoms): 39 to 102 s each on 16 vCPUs (AMD EPYC).", "r²SCAN+rVV10 relaxation of a molecule in the DFT code, with the learned potential PET-MAD choosing the steps (3 atoms): 9 s on 8 vCPUs (AMD EPYC).", "r²SCAN+rVV10 single point of a molecule in the DFT code, with a search for lower electronic states, 2 runs (3 atoms): 13 to 20 s each on 8 vCPUs (AMD EPYC).", "r²SCAN+rVV10 search for saddles and their ends in the DFT code, with the learned potential PET-MAD choosing the steps (75 atoms): 295 s on 16 vCPUs (AMD EPYC).", "search for the lowest product with the learned potential PET-MAD and D3(BJ) (75 atoms): 177 s on 16 vCPUs (Intel Xeon).", "first guesses at the step's saddles with the learned potential PET-MAD and D3(BJ) (75 atoms): 137 s on 16 vCPUs (Intel Xeon).", "relaxations with a learned potential, and not DFT (75 atoms): 22 s on one shared H100.", "checks of the proposed structures with the learned potential PET-MAD and D3(BJ) (75 atoms): 17 s on 8 vCPUs (AMD EPYC).", "rev-vdW-DF2 single point of a molecule in the DFT code, with a search for lower electronic states (3 atoms): 9 s on 8 vCPUs (AMD EPYC).", "RPBE single point of a molecule in the DFT code, with a search for lower electronic states (3 atoms): 6 s on 8 vCPUs (AMD EPYC).", "HSE06-D3(BJ) single point of a molecule in the DFT code, with a search for lower electronic states (3 atoms): 11 s on 8 vCPUs (AMD EPYC).", "ωB97M-V single point of a molecule in the DFT code, with a search for lower electronic states (3 atoms): 30 s on 8 vCPUs (AMD EPYC).", "rev-vdW-DF2 single point, with a search for lower electronic states (72 atoms): 30 s on 16 vCPUs (AMD EPYC).", "RPBE single point, with a search for lower electronic states (72 atoms): 24 s on 16 vCPUs (AMD EPYC).", "HSE06-D3(BJ) single point, with a search for lower electronic states (72 atoms): 21 s on one H200.", "ωB97M-V single point, with a search for lower electronic states (72 atoms): 40 s on one H200.", "rev-vdW-DF2 single points on 3 structures in the DFT code, with a search for lower electronic states (75 atoms): 92 s on 16 vCPUs (AMD EPYC).", "RPBE single points on 3 structures in the DFT code, with a search for lower electronic states (75 atoms): 69 s on 16 vCPUs (AMD EPYC).", "HSE06-D3(BJ) single points on 3 structures in the DFT code, with a search for lower electronic states (75 atoms): 64 s on one H200.", "ωB97M-V single points on 3 structures in the DFT code, with a search for lower electronic states (75 atoms): 106 s on one H200.", "r²SCAN+rVV10 single points on 3 structures in the DFT code, with a search for lower electronic states (75 atoms): 281 s on 16 vCPUs (AMD EPYC).", "r²SCAN+rVV10 force constants by finite differences in the DFT code, 4 runs (72 to 75 atoms): 358 to 435 s each on 16 vCPUs (AMD EPYC).", "r²SCAN+rVV10 force constants by finite differences in the DFT code (3 atoms): 32 s on 8 vCPUs (AMD EPYC).", "single points of a molecule or a capped cluster in HSE06-D3(BJ), ωB97M-V, r²SCAN+rVV10, in a triple-zeta basis, in the DFT code, 5 runs (3 to 26 atoms): 2 to 28 s each on 8 vCPUs (AMD EPYC).", "CCSD(T) of a molecule or a capped cluster in a triple-zeta basis, with MP2 in a quadruple-zeta one, in the DFT code, 4 runs (23 to 26 atoms): 125 to 218 s each on 16 vCPUs (AMD EPYC).", "CCSD(T) of a molecule or a capped cluster in a triple-zeta basis, with MP2 in a quadruple-zeta one, in the DFT code (3 atoms): 3 s on 8 vCPUs (AMD EPYC)."]}